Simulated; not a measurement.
{"formula": "Ag7ZnF12", "space_group": "R-3", "property": "phonon spectrum", "method": {"name": "harmonic phonons by finite displacements in r²SCAN", "program": "The DFT code for the forces and phonopy 4.13 for the interpolation, with our own scripts for the force constants and sums", "known_error": "In our tests on crystals that r²SCAN makes magnetic metals, the highest optical frequency at Γ, without any longitudinal shift, was typically 4% from the measured one and at worst 19% (12 crystals), but it gave a stable ferromagnet (hcp Co) a large imaginary mode in two programs."}, "notes": ["The force constants are from frozen waves at 4 distinct wavevectors, on a superlattice that is at least 11 Å across. The softest waves were calculated again with more k-points.", "The electrons are smeared by 0.15 eV, which weakens any anomaly that comes from the Fermi surface.", "The sums over the modes are given whether or not the crystal survives to each temperature, and leave out anharmonicity, thermal expansion, the electrons' part and the spins' part.", "The k-points can move a metal's low modes far: in our tests a denser mesh raised one by half in one metal, and made a large imaginary one real in another.", "The spectrum is that of this magnetic state, and weak moments that the real metal lacks could hide an instability.", "An instability that the Fermi surface causes between the calculated wavevectors could be missed, as could a weak one to a uniform strain.", "The Debye temperature is that of a Debye spectrum with the same mean frequency, and can lie far from the usual one, which rests on the sound waves.", "Wavevectors q are in the reciprocal axes of the conventional cell. After ≡ comes the shortest equivalent one.", "The remaining notes are on the crystal's structure and ground state.", "Without a U, r²SCAN can turn an insulating oxide or halide with moments into a metal.", "r²SCAN can give a metal moments that are too large, or that the real one lacks, and can choose the wrong order."], "caution": "Some of these results are doubtful; see the notes after them.", "structure": {"cell": {"a": 15.496, "c": 5.872}, "sites": [["Ag", "3a", 0, 0, 0], ["Ag", "18f", 0.0764, 0.246, 0.5065], ["Zn", "3b", 0, 0, 0.5], ["F", "18f", 0.0463, 0.603, 0.0212], ["F", "18f", 0.0461, 0.9235, 0.6989]], "relaxed_in": "r²SCAN", "starting_structure": "a calculated one from the Alexandria database"}, "values": {"has_imaginary_modes": false, "highest_frequency_cm-1": 400, "optical_frequencies_at_gamma_cm-1": [37, 37, 46, 48, 48, 56, 62, 62, 69, 69, 73, 78, 90, 90, 90, 107, 107, 108, 108, 115, 122, 128, 128, 130, 130, 134, 145, 155, 163, 163, 165, 182, 182, 202, 202, 228, 228, 235, 237, 237, 240, 263, 263, 281, 281, 287, 304, 335, 335, 342, 356, 356, 374, 376, 379, 379, 400], "frequencies_at_zone_boundary_cm-1": {"q = (0, 0, 3/2) ≡ (0, 1, 1/2)": [16, 16, 25, 41, 41, 44, 52, 53, 53, 61, 68, 68, 69, 69, 76, 93, 93, 98, 105, 105, 106, 110, 111, 121, 121, 126, 126, 138, 138, 151, 154, 162, 169, 169, 176, 185, 185, 220, 220, 225, 225, 231, 248, 248, 271, 271, 281, 281, 285, 293, 331, 334, 334, 343, 365, 365, 380, 383, 383, 396], "q = (1/2, 0, 1/2)": [16, 28, 28, 36, 43, 45, 46, 54, 58, 60, 61, 67, 71, 74, 83, 88, 94, 101, 102, 107, 110, 110, 111, 116, 122, 123, 133, 135, 141, 149, 150, 163, 166, 170, 171, 186, 192, 205, 217, 228, 231, 234, 244, 248, 254, 269, 276, 289, 292, 296, 331, 334, 339, 356, 358, 369, 374, 380, 381, 400], "q = (0, 1/2, 1) ≡ (1/2, 1/2, 0)": [20, 22, 28, 39, 42, 45, 45, 53, 53, 60, 62, 67, 70, 75, 76, 88, 89, 96, 100, 102, 107, 108, 111, 120, 124, 126, 129, 145, 149, 149, 154, 157, 164, 167, 192, 192, 195, 211, 218, 225, 227, 238, 240, 240, 268, 271, 272, 280, 291, 292, 336, 336, 341, 353, 363, 364, 376, 380, 384, 398]}, "dispersion_cm-1": {"(ζ, 0, 0)": {"ζ = 0": [0, 0, 0, 37, 37, 46, 48, 48, 56, 62, 62, 69, 69, 73, 78, 90, 90, 90, 107, 107, 108, 108, 115, 122, 128, 128, 130, 130, 134, 145, 155, 163, 163, 165, 182, 182, 202, 202, 228, 228, 235, 237, 237, 240, 263, 263, 281, 281, 287, 304, 335, 335, 342, 356, 356, 374, 376, 379, 379, 400], "ζ = 3/4*": [19, 27, 28, 33, 39, 45, 48, 50, 52, 60, 67, 68, 70, 74, 80, 86, 88, 96, 99, 103, 106, 109, 113, 119, 122, 128, 129, 145, 148, 151, 153, 157, 162, 166, 191, 194, 200, 209, 219, 221, 226, 236, 239, 241, 267, 272, 278, 281, 288, 292, 336, 336, 339, 355, 361, 365, 378, 381, 382, 398], "ζ = 3/2": [20, 22, 28, 39, 42, 45, 45, 53, 53, 60, 62, 67, 70, 75, 76, 88, 89, 96, 100, 102, 107, 108, 111, 120, 124, 126, 129, 145, 149, 149, 154, 157, 164, 167, 192, 192, 195, 211, 218, 225, 227, 238, 240, 240, 268, 271, 272, 280, 291, 292, 336, 336, 341, 353, 363, 364, 376, 380, 384, 398]}, "(ζ, ζ, 0)": {"ζ = 0": [0, 0, 0, 37, 37, 46, 48, 48, 56, 62, 62, 69, 69, 73, 78, 90, 90, 90, 107, 107, 108, 108, 115, 122, 128, 128, 130, 130, 134, 145, 155, 163, 163, 165, 182, 182, 202, 202, 228, 228, 235, 237, 237, 240, 263, 263, 281, 281, 287, 304, 335, 335, 342, 356, 356, 374, 376, 379, 379, 400], "ζ = 1/3*": [16, 18, 28, 37, 39, 44, 51, 51, 54, 60, 64, 68, 70, 74, 77, 82, 89, 98, 100, 106, 108, 111, 112, 119, 122, 125, 130, 145, 146, 149, 154, 156, 164, 167, 188, 191, 198, 206, 222, 226, 229, 236, 238, 242, 263, 268, 277, 284, 290, 294, 336, 336, 341, 354, 359, 368, 376, 380, 383, 398], "ζ = 1/2": [20, 22, 28, 39, 42, 45, 45, 53, 53, 60, 62, 67, 70, 75, 76, 88, 89, 96, 100, 102, 107, 108, 111, 120, 124, 126, 129, 145, 149, 149, 154, 157, 164, 167, 192, 192, 195, 211, 218, 225, 227, 238, 240, 240, 268, 271, 272, 280, 291, 292, 336, 336, 341, 353, 363, 364, 376, 380, 384, 398]}, "(0, 0, ζ)": {"ζ = 0": [0, 0, 0, 37, 37, 46, 48, 48, 56, 62, 62, 69, 69, 73, 78, 90, 90, 90, 107, 107, 108, 108, 115, 122, 128, 128, 130, 130, 134, 145, 155, 163, 163, 165, 182, 182, 202, 202, 228, 228, 235, 237, 237, 240, 263, 263, 281, 281, 287, 304, 335, 335, 342, 356, 356, 374, 376, 379, 379, 400], "ζ = 3/4*": [25, 25, 30, 30, 33, 46, 54, 54, 58, 64, 64, 65, 72, 72, 83, 88, 88, 92, 102, 102, 110, 115, 115, 116, 124, 124, 134, 134, 137, 148, 154, 165, 165, 168, 188, 188, 204, 204, 220, 220, 220, 238, 241, 241, 260, 260, 286, 286, 289, 295, 335, 335, 341, 360, 360, 363, 378, 379, 379, 399], "ζ = 3/2": [16, 16, 25, 41, 41, 44, 52, 53, 53, 61, 68, 68, 69, 69, 76, 93, 93, 98, 105, 105, 106, 110, 111, 121, 121, 126, 126, 138, 138, 151, 154, 162, 169, 169, 176, 185, 185, 220, 220, 225, 225, 231, 248, 248, 271, 271, 281, 281, 285, 293, 331, 334, 334, 343, 365, 365, 380, 383, 383, 396]}}, "density_of_states": {"bin_width_cm-1": 25, "percent_of_modes": [3, 8, 11, 8, 11, 8, 8, 5, 4, 8, 3, 7, 0, 5, 5, 6, 0]}, "mean_frequency_cm-1": 177, "mean_frequency_by_element_cm-1": {"Ag": 108, "Zn": 180, "F": 217}, "debye_temperature_of_the_mean_frequency_K": 339, "widest_gap_cm-1": 27, "branch_groups": [{"branches": 44, "range_cm-1": [0, 248], "kinetic_energy_percent": {"F": 52, "Ag": 43}}, {"branches": 6, "range_cm-1": [254, 304], "kinetic_energy_percent": {"F": 80, "Ag": 17}}, {"branches": 9, "range_cm-1": [331, 384], "kinetic_energy_percent": {"F": 83}}, {"branches": 1, "range_cm-1": [396, 400], "kinetic_energy_percent": {"F": 95}}], "zero_point_energy_meV_per_atom": 32.9, "vibrational_free_energy_meV_per_atom": {"50 K": 32, "100 K": 26, "200 K": 4, "298 K": -28, "600 K": -170, "1000 K": -418}, "vibrational_entropy_J_per_K_mol_atoms": {"50 K": 6.2, "100 K": 14.5, "200 K": 27.3, "298 K": 36.2, "600 K": 52.8, "1000 K": 65.4}, "isochoric_heat_capacity_J_per_K_mol_atoms": {"50 K": 8.6, "100 K": 15.3, "200 K": 21.2, "298 K": 23.0, "600 K": 24.4, "1000 K": 24.8}, "isochoric_specific_heat_at_298_K_J_per_g_K": 0.439, "mean_on_site_force_constant_N_per_m": {"Ag": 120, "Zn": 168, "F": 65}, "rms_displacement_along_one_axis_at_298_K_Å": null, "rms_displacement_along_one_axis_at_0_K_Å": null, "rms_displacement_by_axis_at_298_K_Å": null}, "ground_state": {"method": "r²SCAN", "program": "dft", "energy_above_hull_meV_per_atom": 94, "magnetic_order": "ferromagnetic"}, "notes_on_the_results": {"notes": ["The zone's boundary is listed only where a wave doubles the cell. The softest mode there has 80% of its kinetic energy on Ag and 20% on F.", "Every element moves unusually far, at least in one direction, so the interpolation may have made a sound branch too soft. So the displacements are unsettled and may be far off, and the sums at 50 to 200 K are less sure than the rest.", "It's calculated as a metal, without LO–TO splitting, so if the real crystal has a gap, the top of each band of modes may be too low.", "The forces are those of its calculated ferromagnetic order at 0 K.", "The dispersion's lines are in the reciprocal axes of the conventional cell, and run from Γ up to the wave that doubles the primitive cell. A point with * is interpolated, which is least sure for the lowest branches, and can make a real mode imaginary. Here the interpolation may well make the lowest modes too soft.", "The remaining notes are on the crystal's structure and ground state.", "The ground state's Fermi level lies about 0.6 eV below a gap of about 1.4 eV, with 3 holes between them for every 20 atoms."]}, "run_times": {"this_property": ["r²SCAN single point, 170 runs (spin-polarised): from 28 s (20 atoms, 128 k-points) to 11 min (40 atoms, 144 k-points) on 16 vCPUs, summing to 13 h.", "phonopy, phonon spectrum and thermal properties from given force constants (20 atoms): 2 s on 4 vCPUs (AMD EPYC).", "phonopy, phonon density of states from given force constants (20 atoms): 1 s on 4 vCPUs (AMD EPYC).", "phonopy, phonon dispersion from given force constants (20 atoms): 1 s on 4 vCPUs (AMD EPYC).", "Together these used 216 vCPU-hours."]}}